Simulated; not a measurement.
{"fragment": "H2", "formula": "H2", "covered_by": "F*, 12 in the cell, or 11.8 a nm²", "face": "Ru(0001)", "about": "Part of a network of reactions for the thermal atomic layer deposition of Ru on itself. The slab was cut from the crystal at rev-vdW-DF2's lattice (a = 2.711, c = 4.276 Å), and is 6.4 Å thick, with its lowest 50% of atoms held. In rev-vdW-DF2's tests of this slab with Cl, CO and an adatom, a finer k-mesh than the energies' moved an energy of adsorption by up to 0.01 eV (0.5%), a wider cell (where the site was the same) by 0.01 eV (0.6%), and more held layers by 0.07 eV (3.3%), where the percentages are of those energies' mean size.", "method": "Plane-wave PAW DFT in our DFT code. rev-vdW-DF2 made the structures and vibrations, from starts that learned potentials proposed, and r²SCAN+rVV10, optB88-vdW and RPBE are single points on those structures. optB88-vdW is close kin to rev-vdW-DF2, so their agreement shows little. RPBE has no dispersion, so it binds large fragments too weakly, to the slab and to each other. A star marks what is adsorbed. Energies are electronic, with no zero-point energy unless they say so. PET-MAD ran with D3 dispersion. The slab is Ru64, with its lowest 32 atoms held, in a cell of 1.02 nm² by 22.5 Å, with a dipole correction. Its k-mesh is 2×2 shifted for structures and 3×3 shifted for energies, which are extrapolated from a Gaussian smearing of 0.2 eV. Each energy had a search for lower electronic states. rev-vdW-DF2's also tested for a magnet, and the other methods have spin only where it found one. In a bond or a structure the slab's atoms are marked (s) and the layer's (l), and z is from the slab's highest atom under the layer alone. Atoms count as bonded within 1.22 times the sum of their covalent radii plus 0.1 Å, and hollows of different stacking aren't told apart. Wavenumbers are with the slab held still, so by the reduced mass the stretch of a bond to one of its atoms is too low, by up to about half where that atom is much the lighter. The layer is held still too, so the stretch of a heavy atom's bond to one of its light atoms can be several times too low. The layer's copies are spectators, and whatever the equation names is added to them. Every structure has that same count, which stay whole on the slab but are arranged anew, and its energy is taken against the layer alone, as its own search arranged it, which needn't be the lowest way. What is added can squeeze the spectators into the rest of a small cell, which can cost more than on a wide face at this coverage. Only a metal atom that is added, bare or in a complex, may bond to spectators, and not if one of its ligands is their like. Any other bond to one counts as another species, and so as another step. Whether such a layer would form, or last at a process's temperature, isn't tested here.", "the_layer_alone_in_rev-vdW-DF2": {"copies_by_their_bonds": {"F to 3 Ru": 8, "F to 1 Ru": 4}}, "known_errors": ["Against 9 binding energies of H, O and small molecules on Ru, Rh and Ir, derived from measurements, the mean absolute error was 0.33 eV (29% of the mean size) in rev-vdW-DF2, 0.49 (43%) in r²SCAN+rVV10, 0.33 (29%) in optB88-vdW and 0.29 (25%) in RPBE. In rev-vdW-DF2, all of them were too strong. RPBE's error is mostly that of NH₃ and two alkanes, which it binds too weakly or not at all. In rev-vdW-DF2, 7 differences between them of over 0.2 eV (0.61 on average) were 25% off, and 100% had the right sign. So rev-vdW-DF2 missed our pass mark (0.2 eV and 25%, with differences under 50% off and 85% right in sign). Trends between faces are barely tested. No measured case had a halogen, a precursor or a large ligand, or was on Mo or a compound.", "That check is of clean faces. Among spectators only two values were checked, water's binding among O on Ru and CO's barrier to burning among O on Rh (with 0.44 of a layer, against the measured 0.5), and the mean absolute error was 0.18 eV (20% of the mean size) in rev-vdW-DF2, 0.33 (37%) in r²SCAN+rVV10, 0.18 (21%) in optB88-vdW and 0.27 (30%) in RPBE. These are too few for a pass.", "A lower arrangement may exist. A fragment that is no step's reactant has seldom had such a start.", "Of 161 random states and tops on covered faces, a search twice as long from another seed found one lower by over 0.1 eV for 29 (18%), by 1.12 eV at most, and only a higher one for 25. It found one for 1 of the 2 that had none.", "In 14 random cases with no spin in the narrower cells, VASP's r²SCAN+rVV10 gave the saddles' heights over their two ends within 0.008 eV of this program's on average (1.0% of their mean size), and 0.04 eV at worst."], "search": "The learned potential PET-MAD relaxed 56 starts, and then 32 changes to the lowest. The starts brought the free molecule down onto the layer or into a hole in it, or took its poses from the clean face, so a lower form may lie behind a barrier. Another learned potential relaxed the lowest again. DFT relaxed 5 of the proposed structures.", "reaction": "H2(g) → H2*", "its_energy_eV": {"covered": {"rev-vdW-DF2": -0.05, "r²SCAN+rVV10": -0.05, "optB88-vdW": -0.07, "RPBE": 0.01, "range": "0.08 eV, of values near zero (0.02 eV without RPBE)", "signs": "too near zero to tell"}, "clean": {"rev-vdW-DF2": -0.52, "r²SCAN+rVV10": -0.69, "optB88-vdW": -0.44, "RPBE": -0.28}}, "rise_from_the_clean_face_eV": {"rev-vdW-DF2": 0.47, "r²SCAN+rVV10": 0.64, "optB88-vdW": 0.37, "RPBE": 0.29, "range": "0.35 eV, 79% of their mean size (0.27 eV without RPBE)", "signs": "agree"}, "entrance": {"about": "A rough estimate of what it costs to get through the layer. PET-MAD pressed the molecule through the layer onto the slab and lifted it off in several ways, and DFT relaxed only the highest point of the lowest one or two, with the height of its centre held and springs that keep its bonds from stretching far, which can raise it. A point whose layer then moved by over 0.8 Å is passed over, so the easiest way in may be lower. It lay 2.7 Å from the slab. That is no saddle, it includes any rearranging of the layer, and the factor has no entropy.", "above_the_free_molecule_eV": {"rev-vdW-DF2": 0.25, "r²SCAN+rVV10": 0.15, "optB88-vdW": 0.25, "RPBE": 0.53, "range": "0.38 eV, 129% of their mean size (0.10 eV without RPBE)", "signs": "agree"}, "°C": [200, 300, 400], "log10_Boltzmann_factor": {"rev-vdW-DF2": [-2.7, -2.2, -1.9], "r²SCAN+rVV10": [-1.6, -1.3, -1.1], "optB88-vdW": [-2.7, -2.2, -1.9], "RPBE": [-5.6, -4.6, -4.0], "range": [4.0, 3.3, 2.9], "range_without_RPBE": [1.1, 0.9, 0.8]}}, "in_rev-vdW-DF2": {"bonded": "it lies clear of the slab", "bonded_on_the_clean_face": "H to 1 Ru (×2)", "bonds_to_the_slab_Å": "none, and the nearest contact is 4.10 Å", "own_bonds_Å": {"H1–H2": 0.75}, "bader_charge_e": 0.01, "bader_charges_e": {"H1": 0.01, "H2": 0.0}, "work_function_eV": {"the_layer_alone": 7.5, "with_it": 7.49}, "wavenumbers_cm-1": "69 109 137 168 177 4289", "to_the_nearest_spectators_Å": ["H1–F(l) 2.98", "H1–F(l) 2.98", "H1–F(l) 3.05"], "structure_Å": "H1 0.00 0.00 4.00; H2 -0.74 0.01 4.12; F(l) 2.07 0.15 1.86; F(l) -0.58 -1.46 1.47; F(l) -0.66 1.73 1.59"}, "notes": ["H2* is bound differently on the clean face (H to 1 Ru (×2)), so the two faces' values are of unlike states."], "doubts": ["Some of these results are doubtful; see the notes after them."], "notes_on_the_results": {"doubts": ["On PET-MAD 9 of 40 starts of H2* on the clean face broke up, so it may split as it lands. Its state is only the lowest that stayed whole."]}, "run_times": ["a search for a fragment's layers with the learned potential PET-MAD (88 atoms): 1,569 s on 16 vCPUs (AMD EPYC).", "anneals by molecular dynamics, and relaxations with a learned potential, and not DFT (76 atoms): 120 s on one shared H100.", "relaxations with a learned potential, and not DFT, 2 runs (76 to 78 atoms): 1 to 2 s each on one shared H100.", "rev-vdW-DF2 relaxation of a slab in our DFT code, 9 runs (76 to 78 atoms): 44 to 210 s each on 16 vCPUs (AMD EPYC, Intel Xeon).", "rev-vdW-DF2 single point on a slab in our DFT code, with a search for lower electronic states, 5 runs (76 to 78 atoms): 32 to 958 s each on 16 vCPUs (AMD EPYC, Intel Xeon).", "a search for a fragment's poses with the learned potential PET-MAD (66 atoms): 158 s on 16 vCPUs (AMD EPYC).", "a search for a fragment's poses among spectators with the learned potential PET-MAD (78 atoms): 388 s on 16 vCPUs (Intel Xeon).", "r²SCAN+rVV10 single point on a slab in our DFT code, with a search for lower electronic states, 3 runs (76 to 78 atoms): 122 to 440 s each on 16 vCPUs (AMD EPYC, Intel Xeon).", "optB88-vdW single point on a slab in our DFT code, with a search for lower electronic states, 3 runs (76 to 78 atoms): 39 to 57 s each on 16 vCPUs (AMD EPYC, Intel Xeon).", "RPBE single point on a slab in our DFT code, with a search for lower electronic states, 3 runs (76 to 78 atoms): 35 to 71 s each on 16 vCPUs (AMD EPYC, Intel Xeon).", "rev-vdW-DF2 force constants of an adsorbate by finite differences in our DFT code (78 atoms): 245 s on 16 vCPUs (AMD EPYC).", "rev-vdW-DF2 relaxation with a molecule's height held in our DFT code, with the learned potential PET-MAD choosing the steps, 2 runs (78 atoms): 108 to 109 s each on 16 vCPUs (Intel Xeon)."]}